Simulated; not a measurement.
{"formula": "La2Zn4GaAl3", "space_group": "P-4m2", "property": "orbital make-up of the electronic states", "method": {"name": "r²SCAN, with Löwdin's projections of the states", "program": "our DFT code", "known_error": "In our tests on 61 crystals, our DFT code and VASP agreed within 0.05 eV on a centre and 1 point on a share nine times in ten, but another choice of orbitals often changes a share by 10 to 60% of itself, and typically moves a centre by 0.1 eV, or by 0.3 for an early metal's d and 0.7 for a metal's p."}, "notes": ["Our DFT code projects the states on free atoms' orbitals, made orthogonal by Löwdin's method, and our own script averages over energy, so counts and shares are approximate.", "A shell's centre is the mean energy of the middle 80% of its filled states, over all its element's atoms, and its marks are the means around their 10% and 90% points. Its count includes its share of the bonds, so a formally empty shell has one too.", "In our tests against measurement (in arXiv:1505.05245 and arXiv:2007.11150), r²SCAN put the d states of Zn and Cd 1.6 to 3.2 eV too high.", "Energies are from the Fermi level, and states are counted down to −12 eV, or −17 for La 5d, Zn 3d, Ga 4s, Ga 4p and Al 3p. A shell may have gaps between its marks, so its centre is a mean and needn't be a level. Weight in a distant band can pull a mark far out, and the centre too.", "Densities of states are of both spins, and are converged to about 5%, except beside narrow peaks and in dips. Those at the Fermi level are averaged over about 0.1 eV, so beside a steep edge they take in its tail.", "The rest of the states lies in shells that aren't named, such as most elements' outer s, or in no orbital, as between the atoms. Most metals' empty p shells aren't projected on, so their neighbours' counts and shares take in part of that weight.", "The d shell of La is wide enough to take in part of the neighbours' states, so its weight in the filled states and at the Fermi level can be too high.", "The f shell of La is empty in the free atom, so its count is mixed in from other states, and its weight in the filled states and at the Fermi level depends much on the projection."], "values": {"filled_shells": {"La 5d": {"electrons_per_atom": 2.5, "centre_eV": -2.09, "lower_mark_eV": -6.3, "upper_mark_eV": -0.4}, "La 4f": {"electrons_per_atom": 0.1, "centre_eV": -1.56, "lower_mark_eV": -4.8, "upper_mark_eV": -0.2}, "Zn 3d": {"electrons_per_atom": 9.9, "centre_eV": -7.54, "lower_mark_eV": -7.8, "upper_mark_eV": -7.3}, "Ga 4s": {"electrons_per_atom": 1.3, "centre_eV": -6.43, "lower_mark_eV": -9.1, "upper_mark_eV": -2.5}, "Ga 4p": {"electrons_per_atom": 2.6, "centre_eV": -2.92, "lower_mark_eV": -7.1, "upper_mark_eV": -0.8}, "Al 3p": {"electrons_per_atom": 2.7, "centre_eV": -2.56, "lower_mark_eV": -6.9, "upper_mark_eV": -0.7}}, "states_at_the_fermi_level_per_eV_per_atom": 0.3, "mean_states_per_eV_per_atom_in_ranges_from_the_fermi_level": {"−1.5 to 0 eV": 0.52, "−0.3 to 0 eV": 0.33, "0 to 0.3 eV": 0.25, "0 to 1.5 eV": 0.31}, "shares_at_the_fermi_level_percent": {"La 5d": 40, "Al 3p": 29, "Ga 4p": 8, "La 4f": 5, "Zn 3d": 2, "Ga 4s": 1, "the rest": 15}, "states_at_the_fermi_level_per_eV_per_atom_of_its_element": {"La 5d": 0.61, "La 4f": 0.074, "Zn 3d": 0.012, "Ga 4s": 0.036, "Ga 4p": 0.25, "Al 3p": 0.29}}, "structure": {"cell": {"a": 4.312, "c": 10.654}, "sites": [["La", "2g", 0, 0.5, 0.2488], ["Zn", "1a", 0, 0, 0], ["Zn", "1b", 0.5, 0.5, 0], ["Zn", "2g", 0, 0.5, 0.6348], ["Ga", "1c", 0.5, 0.5, 0.5], ["Al", "1d", 0, 0, 0.5], ["Al", "2g", 0, 0.5, 0.8704]], "relaxed_in": "r²SCAN", "starting_structure": "a calculated one from the Alexandria database"}, "ground_state": {"method": "r²SCAN", "program": "our DFT code", "energy_above_hull_meV_per_atom": 37, "magnetic_order": "none"}, "notes_on_the_results": {"notes": ["Within 1.5 eV of the Fermi level the density of states, per eV and atom and averaged over about 0.1 eV, is highest (0.72) at −1.20 eV. It stays above half of that from −1.93 to −0.43 eV, which reaches beyond those 1.5 eV. Within 1.5 eV of the Fermi level it is lowest (0.15) at +0.80 eV."]}, "run_times": {"this_property": ["Our DFT code, r²SCAN single point with density of states (10 atoms, 256 k-points, 1,575-point k-mesh for the density of states): 24 s on 16 vCPUs (AMD EPYC)."]}}